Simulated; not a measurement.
{"material": "amorphous Y₀.₉La₀.₁O₀.₉₁N₀.₃₉ on monolayer MoS₂", "family": "amorphous insulators on monolayer channels", "design": {"channel": "MoS2", "host": "Y", "guest": "La", "share": 0.1, "nitrogen": 0.3}, "what": "one periodic stack of amorphous Y₀.₉La₀.₁O₀.₉₁N₀.₃₉ and monolayer MoS₂, with two interfaces", "formula": "La5Mo12Y43H8N20O46S24", "method": "A stack is periodic, with one perfect trigonal prismatic sheet of 12 formula units between the two faces of a film of the insulator. The film was melted and quenched alone by the learned potential PET-MAD, with every mass set to 25 u, and four hydrogens on each face, which extra anions balance (two H₂O in an oxide). Restraints kept it within 21 Å, the anions apart, and each hydrogen on an anion near its face. That potential, with D3's dispersion, laid the sheet on the film and set the stack's height. Then r²SCAN+rVV10 relaxed its atoms for up to about eight steps at Γ, and r²SCAN at one other k-point lined up the sheet and the film's middle by the potentials at their atoms. The insulator's edges are medians over 6 cells of the glass alone, which PET-MAD quenched and r²SCAN relaxed. They are from PBE0 with 1/ε∞ of exact exchange, in one snapshot of PET-MAD's zero-point and 300 K vibrations. The sheet is cut from the 2H crystal, as r²SCAN+rVV10 relaxes that. Its edges are the free sheet's in HSE06, each moved as spin–orbit coupling moves r²SCAN's. The code is our DFT code, but for the crystal, the spin–orbit shifts and the glass's ε∞, which are VASP's.", "check_against_measurements": {"summary": "This method failed its check, against 20 barriers for holes by photoemission on MoS₂ and WS₂ of one or more layers. A change of insulator was 1.31 eV off (root mean square), where 0.5 was allowed and predicting no change gives 1.28. The values were 1.0 eV off, and the worst, one each of TiO₂ and ZnO, 2.5 eV. Three changes of channel on silica were 0.95 eV off, against 0.57. Six conduction edges by internal photoemission were from 0.4 eV too low to 1.4 eV too high. These figures are from before hydrogen was tethered to the anions in the melt. The channel's gap, which the barrier for electrons subtracts, is unchecked, as are the density, the permittivity and the bonds.", "properties": {}}, "caveats": ["The barriers rest on the dipoles of the film's faces, which the potential and the assumed amount of hydrogen set, and the standard errors leave that out. The potential feels no long-range field, and nothing keeps a film unpolarised. So a stack's barriers are for the film's middle, between faces whose own can differ by 2 eV. An insulator that is grown on a sheet may meet it quite differently, and its screening of the sheet's gap isn't included.", "A stack has a gap if r²SCAN gives it over 0.3 eV at its one k-point. The others are averaged in, and the mean is unsound if they are the majority.", "By our own rule, a cell is partly crystallised if its cations' strongest Bragg peak is over half a perfect crystal's. Glassy ones have 0.15 to 0.4 of it, and some lie between.", "The hybrid's gaps of these glasses can miss those of real films by about 2 eV either way. Silica's is 9.9 eV against a measured 8.9 (Afanas'ev and Stesmans, 2000).", "The quick quench leaves defects in some films, such as molecules of water, or silicon with under four anions."], "this_stack": {"electron_barrier_ev": null, "hole_barrier_ev": null, "r2scan_gap_at_one_k_point_ev": 0.086}, "mean_of_all_stacks": {"electron_barrier_ev": null, "hole_barrier_ev": null, "percent_with_a_gap": 0.0}, "partly_crystallised": false, "strongest_bragg_peak_of_the_cations": 0.38, "closest_pair_across_without_hydrogen": {"atoms": "S–Y", "angstrom": 2.95}, "hydrogens_on_no_anion": 0, "oxygens_with_two_or_more_hydrogens": 0, "quench_ps": 15.0, "structure_from_learned_potential": {"lattice_angstrom": [[11.0, 0.0, 0.0], [-5.5, 9.526, 0.0], [0.0, 0.0, 24.707]], "sites_fractional": [["Mo", 0.1671, 0.6722, 0.0495], ["S", 0.8348, 0.3391, 0.9867], ["S", 0.8318, 0.3376, 0.1132], ["Mo", 0.3344, 0.0048, 0.0488], ["S", 0.9993, 0.6708, 0.9864], ["S", 0.0001, 0.6718, 0.113], ["Mo", 0.1671, 0.173, 0.0504], ["S", 0.8308, 0.8351, 0.9875], ["S", 0.832, 0.8379, 0.1133], ["Mo", 0.3338, 0.5046, 0.0508], ["S", 0.0012, 0.1746, 0.9889], ["S", 0.999, 0.172, 0.1131], ["Mo", 0.4994, 0.8376, 0.049], ["S", 0.169, 0.5049, 0.9877], ["S", 0.1675, 0.507, 0.1136], ["Mo", 0.4984, 0.3376, 0.0502], ["S", 0.1645, 0.0047, 0.987], ["S", 0.1671, 0.0042, 0.1109], ["Mo", 0.6655, 0.673, 0.0511], ["S", 0.333, 0.3384, 0.9873], ["S", 0.3332, 0.338, 0.1138], ["Mo", 0.833, 0.0037, 0.0496], ["S", 0.4993, 0.6698, 0.9868], ["S", 0.499, 0.6723, 0.113], ["Mo", 0.668, 0.1723, 0.0486], ["S", 0.3327, 0.8377, 0.9853], ["S", 0.3336, 0.839, 0.1121], ["Mo", 0.8337, 0.5049, 0.0503], ["S", 0.501, 0.1732, 0.9856], ["S", 0.502, 0.1719, 0.1116], ["Mo", 0.9973, 0.8364, 0.0499], ["S", 0.6646, 0.5076, 0.9892], ["S", 0.6656, 0.5046, 0.1133], ["Mo", 0.0002, 0.3401, 0.0508], ["S", 0.6673, 0.0037, 0.9856], ["S", 0.6667, 0.0065, 0.111], ["Y", 0.8569, 0.807, 0.7701], ["Y", 0.1166, 0.5252, 0.3653], ["O", 0.4982, 0.9478, 0.3409], ["N", 0.3813, 0.8618, 0.6537], ["O", 0.7169, 0.1901, 0.2532], ["O", 0.1234, 0.4599, 0.4504], ["O", 0.2846, 0.3946, 0.8561], ["N", 0.6973, 0.1961, 0.686], ["Y", 0.7004, 0.156, 0.3434], ["Y", 0.4996, 0.5005, 0.7098], ["O", 0.4909, 0.373, 0.7814], ["O", 0.811, 0.3815, 0.7848], ["N", 0.4699, 0.7164, 0.5305], ["Y", 0.1409, 0.3895, 0.6895], ["O", 0.9296, 0.33, 0.555], ["Y", 0.8638, 0.9324, 0.4087], ["O", 0.7806, 0.6822, 0.5347], ["O", 0.7586, 0.3763, 0.4968], ["O", 0.2368, 0.3461, 0.3488], ["Y", 0.886, 0.7783, 0.2477], ["Y", 0.7066, 0.265, 0.5791], ["O", 0.4348, 0.3842, 0.5033], ["Y", 0.8919, 0.6099, 0.466], ["O", 0.5551, 0.5719, 0.3005], ["O", 0.6357, 0.8009, 0.4321], ["Y", 0.5808, 0.6145, 0.4903], ["O", 0.9669, 0.1667, 0.6637], ["O", 0.8002, 0.4799, 0.6142], ["N", 0.9307, 0.0248, 0.8743], ["O", 0.8519, 0.7674, 0.3332], ["Y", 0.7724, 0.032, 0.2322], ["O", 0.0599, 0.4734, 0.8712], ["O", 0.4544, 0.7424, 0.8353], ["O", 0.7079, 0.0578, 0.576], ["Y", 0.3019, 0.9182, 0.5738], ["O", 0.2022, 0.4887, 0.6085], ["O", 0.9711, 0.7609, 0.833], ["Y", 0.0581, 0.2781, 0.8729], ["Y", 0.3301, 0.4633, 0.2759], ["N", 0.7433, 0.9463, 0.7587], ["Y", 0.5597, 0.2541, 0.2467], ["O", 0.2725, 0.9816, 0.334], ["Y", 0.2623, 0.6756, 0.4836], ["N", 0.5386, 0.8523, 0.2287], ["N", 0.783, 0.005, 0.3219], ["Y", 0.1946, 0.9041, 0.8157], ["La", 0.1908, 0.2109, 0.4602], ["N", 0.3464, 0.1495, 0.4331], ["Y", 0.1978, 0.0415, 0.2264], ["Y", 0.3706, 0.2998, 0.585], ["O", 0.417, 0.0044, 0.7672], ["O", 0.5184, 0.5115, 0.6199], ["O", 0.2247, 0.7501, 0.4053], ["N", 0.1068, 0.7083, 0.5293], ["Y", 0.0187, 0.1776, 0.3148], ["Y", 0.2486, 0.228, 0.7811], ["O", 0.3437, 0.2516, 0.2566], ["Y", 0.6843, 0.9088, 0.8521], ["O", 0.7568, 0.6172, 0.7124], ["Y", 0.0647, 0.8256, 0.3661], ["Y", 0.5694, 0.3053, 0.4456], ["Y", 0.4153, 0.6663, 0.6152], ["O", 0.1011, 0.3365, 0.2458], ["O", 0.0325, 0.5337, 0.6837], ["O", 0.8749, 0.9175, 0.6116], ["Y", 0.7485, 0.6737, 0.6223], ["Y", 0.089, 0.0397, 0.6598], ["O", 0.0941, 0.8171, 0.2584], ["Y", 0.1596, 0.7704, 0.6966], ["O", 0.4087, 0.9201, 0.4959], ["N", 0.5756, 0.286, 0.3418], ["Y", 0.7398, 0.9881, 0.6575], ["Y", 0.9548, 0.1504, 0.5665], ["Y", 0.244, 0.5597, 0.8128], ["O", 0.7632, 0.5099, 0.2477], ["La", 0.4869, 0.8164, 0.7442], ["Y", 0.0286, 0.5389, 0.5907], ["O", 0.6913, 0.7112, 0.832], ["N", 0.0721, 0.2911, 0.7807], ["N", 0.3031, 0.6387, 0.3072], ["O", 0.7013, 0.4297, 0.8782], ["O", 0.6094, 0.7581, 0.6669], ["N", 0.9833, 0.8409, 0.4493], ["O", 0.6428, 0.1291, 0.4361], ["O", 0.3966, 0.0373, 0.225], ["Y", 0.3928, 0.9767, 0.4108], ["Y", 0.8939, 0.2868, 0.4577], ["O", 0.9304, 0.295, 0.3666], ["Y", 0.3284, 0.8512, 0.2789], ["O", 0.29, 0.2718, 0.684], ["N", 0.1057, 0.8559, 0.6249], ["Y", 0.0013, 0.878, 0.5388], ["Y", 0.8381, 0.1845, 0.7639], ["La", 0.5613, 0.7741, 0.3357], ["O", 0.9399, 0.5808, 0.3789], ["O", 0.1635, 0.6975, 0.785], ["Y", 0.3305, 0.1997, 0.3461], ["N", 0.1088, 0.9633, 0.744], ["O", 0.7133, 0.1187, 0.8407], ["Y", 0.8082, 0.4411, 0.7016], ["N", 0.9011, 0.0903, 0.4786], ["N", 0.9709, 0.0058, 0.2355], ["N", 0.3451, 0.5633, 0.7292], ["O", 0.0789, 0.0652, 0.3707], ["O", 0.4644, 0.1629, 0.5974], ["La", 0.5267, 0.5144, 0.8645], ["Y", 0.4679, 0.0891, 0.684], ["Y", 0.929, 0.5482, 0.842], ["Y", 0.7139, 0.5283, 0.3397], ["O", 0.6731, 0.5332, 0.4274], ["La", 0.5624, 0.2047, 0.8263], ["Y", 0.6213, 0.9427, 0.4974], ["N", 0.3147, 0.1257, 0.8507], ["N", 0.1531, 0.1282, 0.5592], ["H", 0.8358, 0.4886, 0.2385], ["H", 0.5051, 0.7628, 0.2069], ["H", 0.515, 0.9131, 0.2042], ["H", 0.0785, 0.3201, 0.208], ["H", 0.2911, 0.1436, 0.8888], ["H", 0.931, 0.9971, 0.9137], ["H", 0.706, 0.4188, 0.9168], ["H", 0.9825, 0.979, 0.8571]]}, "structure_after_r2scan": {"lattice_angstrom": [[11.0, 0.0, 0.0], [-5.5, 9.526, 0.0], [0.0, 0.0, 24.707]], "sites_fractional": [["Mo", 0.1316, 0.6914, 0.0549], ["S", 0.8023, 0.361, 0.9924], ["S", 0.7982, 0.36, 0.1184], ["Mo", 0.3002, 0.0271, 0.0547], ["S", 0.9643, 0.6923, 0.9919], ["S", 0.964, 0.6915, 0.1184], ["Mo", 0.132, 0.1907, 0.0563], ["S", 0.7975, 0.859, 0.9922], ["S", 0.7984, 0.8591, 0.12], ["Mo", 0.2958, 0.5237, 0.055], ["S", 0.9666, 0.1927, 0.9928], ["S", 0.9646, 0.1914, 0.1193], ["Mo", 0.4642, 0.8573, 0.0545], ["S", 0.1322, 0.5256, 0.9922], ["S", 0.1324, 0.5267, 0.119], ["Mo", 0.4645, 0.3581, 0.0551], ["S", 0.1318, 0.0251, 0.9926], ["S", 0.1319, 0.0244, 0.1194], ["Mo", 0.6316, 0.6946, 0.0557], ["S", 0.2976, 0.3574, 0.9922], ["S", 0.2995, 0.3596, 0.1189], ["Mo", 0.7986, 0.0246, 0.0554], ["S", 0.4641, 0.69, 0.9915], ["S", 0.4615, 0.6895, 0.1174], ["Mo", 0.6329, 0.1941, 0.0543], ["S", 0.2981, 0.8591, 0.9915], ["S", 0.2981, 0.8581, 0.1177], ["Mo", 0.7969, 0.5261, 0.0552], ["S", 0.4659, 0.1929, 0.9912], ["S", 0.4679, 0.1945, 0.1181], ["Mo", 0.9639, 0.8593, 0.0557], ["S", 0.6291, 0.5288, 0.9933], ["S", 0.6304, 0.5256, 0.1189], ["Mo", 0.967, 0.3605, 0.0557], ["S", 0.6322, 0.0249, 0.9916], ["S", 0.631, 0.027, 0.117], ["Y", 0.8748, 0.797, 0.7683], ["Y", 0.1264, 0.5233, 0.3631], ["O", 0.5118, 0.9425, 0.3393], ["N", 0.3966, 0.8589, 0.6536], ["O", 0.7258, 0.1881, 0.2504], ["O", 0.1298, 0.4604, 0.4478], ["O", 0.2735, 0.3798, 0.8548], ["N", 0.711, 0.1996, 0.6804], ["Y", 0.7107, 0.1532, 0.3409], ["Y", 0.507, 0.4858, 0.7077], ["O", 0.4962, 0.3688, 0.7833], ["O", 0.7976, 0.3761, 0.7882], ["N", 0.4774, 0.7112, 0.5278], ["Y", 0.1481, 0.3812, 0.6876], ["O", 0.9388, 0.3221, 0.5546], ["Y", 0.8786, 0.9293, 0.4086], ["O", 0.7909, 0.6767, 0.5321], ["O", 0.7713, 0.3743, 0.4964], ["O", 0.2497, 0.3449, 0.3474], ["Y", 0.883, 0.7626, 0.2469], ["Y", 0.7177, 0.2572, 0.5821], ["O", 0.4473, 0.3779, 0.5019], ["Y", 0.9019, 0.6062, 0.4645], ["O", 0.5712, 0.5694, 0.2935], ["O", 0.6487, 0.7965, 0.43], ["Y", 0.591, 0.6097, 0.4887], ["O", 0.9757, 0.1569, 0.6625], ["O", 0.8115, 0.4782, 0.6148], ["N", 0.9608, 0.0152, 0.8704], ["O", 0.8556, 0.7627, 0.3317], ["Y", 0.7825, 0.0337, 0.2267], ["O", 0.0527, 0.4744, 0.8695], ["O", 0.4734, 0.7137, 0.8387], ["O", 0.7154, 0.048, 0.5739], ["Y", 0.3245, 0.9174, 0.5722], ["O", 0.2118, 0.4894, 0.6082], ["O", 0.997, 0.7327, 0.8219], ["Y", 0.0149, 0.2578, 0.8673], ["Y", 0.3431, 0.4574, 0.2731], ["N", 0.7518, 0.9396, 0.759], ["Y", 0.5682, 0.2508, 0.2443], ["O", 0.2818, 0.9829, 0.3252], ["Y", 0.2712, 0.6748, 0.4804], ["N", 0.558, 0.8425, 0.229], ["N", 0.7977, 0.0043, 0.3152], ["Y", 0.2164, 0.8982, 0.8097], ["La", 0.2028, 0.2071, 0.4604], ["N", 0.3567, 0.1438, 0.4305], ["Y", 0.2083, 0.0261, 0.2341], ["Y", 0.3814, 0.2915, 0.5838], ["O", 0.4593, 0.0216, 0.7695], ["O", 0.5263, 0.5052, 0.6165], ["O", 0.2323, 0.7495, 0.3998], ["N", 0.1144, 0.702, 0.5268], ["Y", 0.0308, 0.1812, 0.3154], ["Y", 0.2585, 0.2375, 0.7847], ["O", 0.3553, 0.2462, 0.2554], ["Y", 0.7135, 0.9064, 0.8471], ["O", 0.7677, 0.6128, 0.7108], ["Y", 0.075, 0.8224, 0.3628], ["Y", 0.5793, 0.3014, 0.447], ["Y", 0.427, 0.6583, 0.612], ["O", 0.1159, 0.3278, 0.2427], ["O", 0.0419, 0.5277, 0.6843], ["O", 0.8846, 0.9076, 0.6103], ["Y", 0.7564, 0.6636, 0.62], ["Y", 0.1022, 0.0357, 0.6574], ["O", 0.0896, 0.8002, 0.2592], ["Y", 0.1667, 0.765, 0.692], ["O", 0.4187, 0.9152, 0.4917], ["N", 0.5867, 0.2797, 0.3384], ["Y", 0.7466, 0.9742, 0.6546], ["Y", 0.9615, 0.1405, 0.5645], ["Y", 0.2329, 0.5417, 0.8116], ["O", 0.7744, 0.5041, 0.2454], ["La", 0.4827, 0.7952, 0.7438], ["Y", 0.036, 0.5309, 0.5889], ["O", 0.7279, 0.7106, 0.8362], ["N", 0.0671, 0.2928, 0.7778], ["N", 0.3193, 0.6343, 0.305], ["O", 0.6744, 0.4179, 0.8877], ["O", 0.6167, 0.7472, 0.6664], ["N", 0.9958, 0.8374, 0.447], ["O", 0.653, 0.1271, 0.4331], ["O", 0.4062, 0.0269, 0.2205], ["Y", 0.4045, 0.9755, 0.4084], ["Y", 0.9017, 0.2842, 0.4573], ["O", 0.9406, 0.2917, 0.3644], ["Y", 0.345, 0.8439, 0.2789], ["O", 0.3015, 0.262, 0.6818], ["N", 0.1267, 0.8576, 0.6192], ["Y", 0.0167, 0.8726, 0.5375], ["Y", 0.8369, 0.1752, 0.7579], ["La", 0.5801, 0.7689, 0.3337], ["O", 0.9459, 0.5757, 0.376], ["O", 0.2446, 0.7306, 0.7733], ["Y", 0.3425, 0.1997, 0.3454], ["N", 0.1211, 0.9425, 0.7381], ["O", 0.7797, 0.1388, 0.847], ["Y", 0.8203, 0.4401, 0.7026], ["N", 0.9078, 0.0865, 0.4759], ["N", 0.9748, 0.9983, 0.231], ["N", 0.3514, 0.5373, 0.7326], ["O", 0.0892, 0.0582, 0.3658], ["O", 0.4756, 0.1551, 0.596], ["La", 0.5192, 0.5272, 0.8609], ["Y", 0.4799, 0.085, 0.6841], ["Y", 0.897, 0.5279, 0.8524], ["Y", 0.7255, 0.5212, 0.3393], ["O", 0.6808, 0.5266, 0.4254], ["La", 0.5674, 0.2054, 0.8289], ["Y", 0.6326, 0.9393, 0.494], ["N", 0.3178, 0.1151, 0.8485], ["N", 0.1633, 0.1259, 0.557], ["H", 0.8478, 0.4819, 0.2383], ["H", 0.5247, 0.7433, 0.2159], ["H", 0.5169, 0.881, 0.2012], ["H", 0.0937, 0.277, 0.209], ["H", 0.2838, 0.1406, 0.8831], ["H", 0.9658, 0.9713, 0.9062], ["H", 0.6655, 0.3999, 0.926], ["H", 0.0381, 0.0112, 0.8491]]}, "definitions": "The barrier for holes is the channel's valence edge less the insulator's, and that for electrons is the insulator's conduction edge less the channel's. By our own rule, the glass's valence edge passes over one filled level for every 20 anions, which in oxides usually puts it 0.2 to 0.7 eV under the highest, and with nitrogen can put it further. Its conduction edge passes over up to as many empty levels that are spread over fewer than ten atoms.", "notes_on_the_results": {"why_null": "Most of this design's stacks have no gap, so charge can cross their interfaces and pin the line-up. The mean barriers are left null, as are those of each stack with no gap."}, "run_times": ["r²SCAN and HSE06 on the channel in our DFT code, 2 runs (3 to 12 atoms): 8 to 30 s each on 16 vCPUs (AMD EPYC, Intel Xeon).", "melt, quench and vibrations of the glass with PET-MAD, 6 runs (99 atoms): 1,767 to 1,987 s each on 4 vCPUs (AMD EPYC).", "r²SCAN relaxation of the glass in our DFT code, 6 runs (99 atoms): 132 to 660 s each on 16 vCPUs (AMD EPYC, Intel Xeon).", "levels of the glass in our DFT code, once with HSE06 and twice with dielectric-dependent PBE0, 6 runs (99 atoms): 228 to 455 s each on 16 vCPUs (AMD EPYC).", "melt and quench of the film with PET-MAD, 16 runs (122 atoms): 691 to 2,136 s each on 4 vCPUs (AMD EPYC, Intel Xeon).", "relaxation of the sheet on the film with PET-MAD and D3, 16 runs (158 atoms): 229 to 1,014 s each on 4 vCPUs (AMD EPYC, Intel Xeon).", "r²SCAN+rVV10 relaxation of the stack in our DFT code, 16 runs (158 atoms): 66 to 253 s each on 16 vCPUs (AMD EPYC, Intel Xeon)."]}